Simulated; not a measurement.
{"formula": "SrCu2(BO3)2", "space_group": "I4/mcm", "property": "lattice thermal conductivity", "of": {"temperature_K": 300}, "method": {"name": "harmonic phonons by finite displacements in r²SCAN", "program": "Our DFT code for the forces and phonopy 4.13 for the interpolation, with our own scripts for the force constants and sums", "known_error": "In our tests of r²SCAN, 11 of 136 crystals with a measured structure had an imaginary mode, and in 7 crystals whose lowest mode was at 20i to 73i cm⁻¹, VASP's lay within 9 cm⁻¹ of it."}, "notes": ["Its magnetic state has less symmetry than its space group, as has any distortion that comes with it, which can split modes, and where it makes two kinds of one named point, the softer is listed.", "The remaining notes are on the crystal's structure and ground state.", "A non-collinear magnetic order, of which none was calculated, may be lower.", "r²SCAN can choose the wrong magnetic order, or give one to a crystal that really has none."], "caution": "Some of these results are doubtful; see the notes after them.", "structure": {"cell": {"a": 9.018, "c": 6.652}, "sites": [["Sr", "4a", 0, 0, 0.25], ["Cu", "8h", 0.1146, 0.6146, 0], ["B", "8h", 0.2959, 0.7959, 0], ["O", "8h", 0.4026, 0.9026, 0], ["O", "16k", 0.1461, 0.8276, 0]], "relaxed_in": "r²SCAN", "starting_structure": "a measured one from the Crystallography Open Database"}, "values": {"conductivity_W_per_m_K": null}, "ground_state": {"method": "r²SCAN", "program": "our DFT code", "energy_above_hull_meV_per_atom": 35, "magnetic_order": "antiferromagnetic"}, "notes_on_the_results": {"notes": ["No conductivity was calculated, since the Boltzmann equation needs every phonon to be real.", "There are imaginary modes at 1 of the 5 wavevectors that were calculated. The lowest calculated mode is 25i cm⁻¹ at Γ. It has 64% of its kinetic energy on Cu and 35% on O, and moves the atoms mostly along c. O moves furthest. So the crystal would probably distort at 0 K, unless zero-point motion prevents it. Heat can make such a structure stable, which harmonic phonons can't show.", "The remaining notes are on the crystal's structure and ground state.", "Without a U, the gap in r²SCAN of a compound with moments on an open d shell can be several times too narrow."]}, "run_times": {"this_property": ["Our DFT code, r²SCAN single point, 90 runs (spin-polarised): from 26 s (22 atoms, 128 k-points) to 4.3 min (44 atoms, 64 k-points) on 16 vCPUs, summing to 2.3 h.", "Our DFT code, PBEsol+U single point, 4 runs (22 atoms, spin-polarised): from 14 s to 22 s (both of those: 32 k-points) on 4 vCPUs (AMD EPYC), summing to 66 s.", "Our DFT code, PBEsol+U single point (22 atoms, 144 k-points, spin-polarised): 18 s on 16 vCPUs (AMD EPYC).", "Our DFT code, PBEsol+U search for the lowest filling of the orbitals, 2 runs (22 atoms, 16 k-points, spin-polarised, light settings): 13 to 17 s each on 4 vCPUs (AMD EPYC).", "Our DFT code, PBEsol+U relaxation (22 atoms, 32 k-points, spin-polarised, 6 steps): 15 s on 16 vCPUs (AMD EPYC).", "Our DFT code, PBEsol+U single point with band energies, 3 runs (22 atoms, 144 k-points, spin-polarised): from 24 s (bands at 15 k-points) to 30 s (bands at 32 k-points) on 16 vCPUs (AMD EPYC), summing to 81 s.", "Our DFT code, PBEsol+U DFPT permittivity and Born charges with their ground state (22 atoms, 72 k-points, 192-point k-mesh for the field's response in a reduced basis, spin-polarised): 5.6 min on 16 vCPUs (AMD EPYC).", "phonopy, phonon spectrum and thermal properties from given force constants (22 atoms): 7 s on 4 vCPUs (AMD EPYC).", "phonopy, phonon density of states from given force constants (22 atoms): 3 s on 4 vCPUs (AMD EPYC).", "Together these used 39 vCPU-hours."]}}